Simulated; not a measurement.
{"formula": "CdZn4O5", "space_group": "I-4m2", "property": "dielectric response", "method": {"name": "r²SCAN perturbation theory, at 0 K", "program": "dft", "known_error": "In our tests against measurements, in r²SCAN, electronic permittivities of main-group and closed-shell compounds were typically 4% too high (65 crystals), and static ones under 20 were 4% off (85, mostly measured at room temperature)."}, "notes": ["In our tests on crystals that have gaps under 1.5 eV and no Pb or Bi, the electronic permittivity was up to 40% off.", "The indices and the reflectance, at normal incidence, hold well below the gap and above the vibrations, and the polarisability is by Clausius and Mossotti's relation. A single permittivity is a mean over directions, and the single index and the reflectance follow from the mean electronic permittivity. The principal indices are listed lowest first, and the birefringence is their spread.", "Tensors have x along a and y in the plane of a and b, and a Born tensor is that of the atom at its site's listed position, with a row for each direction of the field. An element's sites are numbered in the structure's order.", "The listed frequencies are harmonic, at Γ and transverse, with each degenerate set given once. Stability away from Γ wasn't calculated.", "The static permittivity is for a cell that keeps its shape, so it leaves out any part from a piezoelectric strain.", "The remaining notes are on the crystal's structure and ground state.", "The gap of an oxide of Zn, Cd, In or tetravalent Sn in r²SCAN is often half the real one."], "caution": "Some of these results are doubtful; see the notes after them.", "structure": {"cell": {"a": 3.276, "c": 23.46}, "sites": [["Cd", "2a", 0, 0, 0], ["Zn", "4e", 0, 0, 0.2028], ["Zn", "4e", 0, 0, 0.3914], ["O", "2c", 0, 0.5, 0.25], ["O", "4f", 0, 0.5, 0.0615], ["O", "4f", 0, 0.5, 0.6557]], "relaxed_in": "r²SCAN", "starting_structure": "a calculated one, made by putting other elements into a structure from the Materials Project or the Crystallography Open Database and relaxing it with the learned potential PET-OMat"}, "values": {"static_permittivity": 10.3, "electronic_permittivity": 5.18, "ionic_permittivity": 5.14, "refractive_index": 2.28, "principal_refractive_indices": [2.271, 2.271, 2.284], "birefringence": 0.014, "reflectance_below_the_gap": 0.152, "electronic_polarisability_Å3_per_formula_unit": 17.5, "static_permittivity_tensor": [[10.4, 0, 0], [0, 10.4, 0], [0, 0, 10.1]], "electronic_permittivity_tensor": [[5.16, 0, 0], [0, 5.16, 0], [0, 0, 5.22]], "born_charges_e": [{"site": "Cd", "mean": 2.2, "tensor": [[2.23, 0, 0], [0, 2.23, 0], [0, 0, 2.14]]}, {"site": "Zn1", "mean": 2.18, "tensor": [[2.14, 0, 0], [0, 2.15, 0], [0, 0, 2.25]]}, {"site": "Zn2", "mean": 2.15, "tensor": [[2.16, 0, 0], [0, 2.18, 0], [0, 0, 2.12]]}, {"site": "O1", "mean": -2.2, "tensor": [[-2.16, 0, 0], [0, -2.16, 0], [0, 0, -2.28]]}, {"site": "O2", "mean": -2.15, "tensor": [[-2.21, 0, 0], [0, -2.16, 0], [0, 0, -2.08]]}, {"site": "O3", "mean": -2.19, "tensor": [[-2.16, 0, 0], [0, -2.18, 0], [0, 0, -2.23]]}], "infrared_active_frequencies_cm-1": [57, 82, 110, 129, 135, 232, 355, 383, 402, 417, 450, 470, 531, 545], "permittivity_that_each_adds": [0.14, 0.0, 0.01, 0.0, 0.0, 0.0, 2.13, 1.62, 1.09, 0.14, 0.01, 0.0, 0.0, 0.0], "other_optical_frequencies_cm-1": [151, 242, 533, 538], "highest_polar_longitudinal_frequency_cm-1": 545}, "ground_state": {"method": "r²SCAN", "program": "dft", "energy_above_hull_meV_per_atom": 38, "magnetic_order": "none"}, "notes_on_the_results": {"notes": ["The k-mesh may be coarse for the vibrations. It wasn't refined further, since a small error in their forces would change the static permittivity by under 4%.", "The least direct gap is only 0.72 eV in r²SCAN, whose gaps are usually too narrow, so the electronic permittivity and the figures that follow from it may be too large. In our tests r²SCAN's ε∞ was 7% above measurement in GaAs, but 29% in Cu₂O, whose band edge has d states.", "Of the 5.14 that the ions add to the mean permittivity, 2.13 comes from the vibration at 355 cm⁻¹ (kinetic energy 88% O), 1.62 from that at 383 cm⁻¹ (82% O and 16% Zn) and 1.09 from that at 402 cm⁻¹ (83% O and 16% Zn). The lowest vibration that adds 0.1 or more is at 57 cm⁻¹ (52% Cd, 36% Zn and 12% O), and adds 0.14. The polar vibrations' mean frequency, weighted by what each adds and taken over inverse squares, is 253 cm⁻¹.", "The lowest optical vibration's kinetic energy is 52% Cd, 36% Zn and 12% O, and the highest one's 88% O."]}, "run_times": {"this_property": ["r²SCAN DFPT Γ-point phonons, permittivity and Born charges with their ground state (10 atoms, 288 k-points, 1,944-point k-mesh for the density and further k-points of its own for the field's response): 9.3 min on 4 vCPUs (Intel Xeon 6975P-C)."]}}